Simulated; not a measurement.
{"formula": "ScMg3Au2", "space_group": "Pmc2_1", "property": "surface energy and work function", "of": {"face": "(0 0 1)", "terminations": ["Mg, with Sc at 0.45 Å beneath it as cut", "Mg, with Au at 0.64 Å beneath it as cut"]}, "method": {"name": "r²SCAN on a slab", "program": "dft", "known_error": "In our r²SCAN tests, work functions were 0.2 eV too low on average and up to 0.7 (37 faces of 16 crystals), and five elements' mean surface energies within 21% of measurement; compounds' are untested."}, "notes": ["The surface stress is rough: in our test on one face of a metal, it went from 0.8 to 1.9 N/m with the mesh and the thickness.", "The cut breaks 16.6 Mg–Mg (3.07 to 3.52 Å), 13.8 Mg–Au (2.73 to 3.12 Å), 8.3 Sc–Mg (3.21 to 3.33 Å), 5.5 Sc–Au (2.86 Å) and 2.8 Sc–Sc (3.48 Å) bonds per nm², for the two new faces together.", "The slab's two sides differ, so its energy and stress are their means, and any pair of numbers is in the order of the terminations.", "The slab is bare and stoichiometric. A learned potential (PET-OMat) chose its cut and starting positions, from which r²SCAN relaxed it, with its middle held. A reconstruction may have been missed, and no other thickness was tried.", "The values leave out spin–orbit coupling."], "structure": {"cell": {"a": 4.343, "b": 8.328, "c": 6.561}, "sites": [["Sc", "2a", 0, 0.0701, 0], ["Mg", "2a", 0, 0.3117, 0.3805], ["Mg", "2b", 0.5, 0.1985, 0.6796], ["Mg", "2b", 0.5, 0.4238, 0.0682], ["Au", "2a", 0, 0.3715, 0.7896], ["Au", "2b", 0.5, 0.1171, 0.277]], "relaxed_in": "r²SCAN", "starting_structure": "a calculated one from the Alexandria database", "slab": {"atoms": 24, "thickness_A": 13.1, "surface_cell": {"a": 4.34, "b": 8.33, "gamma": 90.0}}}, "values": {"mean_surface_energy_J_per_m2": 1.05, "work_function_eV": [3.24, 3.65], "mean_tensile_surface_stress_averaged_over_directions_N_per_m": 0.8, "outer_atoms_move_out_from_slab_middle_A": [{"Mg": -0.28}, {"Mg": -0.09}]}, "ground_state": {"method": "r²SCAN", "program": "dft", "energy_above_hull_meV_per_atom": 8, "magnetic_order": "none"}, "notes_on_the_results": {"notes": ["Another cut of this face gives 1.06 J/m², as the mean of its two sides."]}, "run_times": {"this_property": ["The learned potential PET-OMat, first guess at the structure, which DFT may not use (12 atoms): 15 s on 4 vCPUs (Intel Xeon).", "The learned potential PET-OMat, screening and relaxations of candidate slabs, 3 runs (at most 112 atoms): from 60 s (1 face) to 4.4 min (13 faces) on 16 vCPUs (AMD EPYC), summing to 6.5 min.", "r²SCAN relaxation in a fixed cell, 5 runs (cell with vacuum): from 34 s (24 atoms, 54 k-points, 4 steps) to 2.0 min (48 atoms, 18 k-points, 5 steps) on 16 vCPUs, summing to 5.3 min.", "r²SCAN single point, 7 runs: from 14 s (12 atoms, 936 k-points) to 96 s (48 atoms, 39 k-points, cell with vacuum) on 16 vCPUs, summing to 4.3 min.", "r²SCAN single point (48 atoms, 49 k-points, cell with vacuum): 5 s on one H100 GPU.", "r²SCAN single point, 2 runs: 84 s (12 atoms, 1,014 k-points) and 2.0 min (24 atoms, 78 k-points, cell with vacuum) on 4 vCPUs (Intel Xeon 6975P-C).", "Together these used 4.5 vCPU-hours and 5 s of an H100.", "These runs were for 5 cuts of its faces together."]}}